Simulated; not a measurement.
{"formula": "ScNbNi4Al2", "space_group": "P4/mmm", "property": "optical response and colour of a metal", "method": {"name": "r²SCAN", "program": "dft", "known_error": "In our tests on 21 metals, its reflectance near 633 nm missed the measured one by 4 percentage points in the median, but by 19 to 28 in copper, TiN and AuAl₂, and in an earlier test by 38 in VN."}, "notes": ["The spectrum is that of independent particles, without local fields or spin–orbit coupling. The free electrons' damping isn't calculated, but taken as 0.1 eV. The transitions between bands are smeared by 0.1 eV, and their lifetimes, which would smooth peaks and dips, are left out.", "A reflectance is a flat surface's at normal incidence, and the colour is that of its mirror reflection in daylight. They and ε are means over polarisations. The film is free-standing and has that mean ε, and the sunlight is AM1.5G. The sphere is far smaller than the wavelength, and a value for a range is a mean over photon energy. The dip is the lowest clear local minimum from 390 to 750 nm, and its place is only rough.", "The lowest plasmon is taken as the first energy at which ε₁ rises through zero with an ε₂ under 2, or under 5 if that zero is sharp. The strongest peak of energy loss can lie far higher. Over 8 eV ε₁ often grazes zero, so the plasmon can be many eV wide, and another zero could have counted. Its energy hasn't been tested against measurement."], "values": {"unscreened_plasma_energy_of_free_electrons_eV": 3.98, "least_unscreened_plasma_energy_over_polarisations_eV": 3.89, "polarisation_of_plasmon_and_onset": "none, as they are those of the mean ε", "lowest_plasmon_eV": 15.8, "interband_onset_eV": null, "reflectance_percent": {"450 nm": 46, "550 nm": 47, "633 nm": 43, "650 nm": 43}, "permittivity_at_633_nm": {"ε1": 8.8, "ε2": 15}, "dip_in_reflectance": {"wavelength_nm": 670, "reflectance_percent": 42}, "interband_ε2": {"0.5 eV": 54, "0.75 eV": 43, "1 eV": 23, "1.25 eV": 16, "1.5 eV": 13, "2 eV": 15, "3 eV": 15, "5 eV": 10}, "colour_CIELAB": {"L*": 74, "a*": -3, "b*": 1, "C*": 3}, "sunlight_absorbed_by_an_opaque_piece_percent": 48, "daylight_through_a_10_nm_film_percent": 25, "width_of_hyperbolic_range_eV": 0.0, "absorption_of_a_small_sphere_in_water_um2_per_um3": {"400 to 700 nm": 12, "700 to 1350 nm": 7.8}, "mean_interband_ε2_from_800_to_2500_nm": 27}, "structure": {"cell": {"a": 4.242, "c": 5.965}, "sites": [["Sc", "1a", 0, 0, 0], ["Nb", "1d", 0.5, 0.5, 0.5], ["Ni", "4i", 0, 0.5, 0.2662], ["Al", "1b", 0, 0, 0.5], ["Al", "1c", 0.5, 0.5, 0]], "relaxed_in": "r²SCAN", "starting_structure": "a guess, made by putting other elements into another crystal's structure, and relaxing or resizing it with learned potentials"}, "ground_state": {"method": "r²SCAN", "program": "dft", "energy_above_hull_meV_per_atom": 0, "magnetic_order": "none"}, "notes_on_the_results": {"notes": ["The free electrons' plasma energy is 3.98 eV (3.9 across c and 4.1 along c). The mean ε₁ first rises through zero at 1.41 eV, but with an ε₂ of 14 that is too damped to count as a plasmon. The lowest zero that is sharp, or has little loss, is the plasmon at 15.80 eV.", "Up to 8 eV, the mean ε₂ of the transitions between bands has a local peak of 18 at 2.4 eV. It is already over 1 at 0.3 eV, the lowest energy that is looked at, so no onset is given. A clear window, in which it stays under 1 just above the plasmon, is looked for only where the plasmon lies under 5 eV.", "Between 0.5 and 5 eV, a small sphere of it in water absorbs with its most prominent peak at 1.49 eV, where its cross-section for each volume is 10 μm² per μm³ and ε is 1.5 + 14i for the polarisation that absorbs most. By 5 eV that cross-section has risen further, to 54. The sphere's plasmon needs ε₁ near −3.5 and a small ε₂.", "From 3.61 eV to 4.07 eV, ε₁ is negative for one polarisation and positive for another, and that is the widest of several such stretches. But to count as hyperbolic it has to be larger in size than ε₂ in both, and no such range is 0.05 eV wide. Within that stretch it comes nearest at 3.92 eV, where ε is 2.7 + 17i across c and −2.2 + 15i along c."]}, "run_times": {"this_property": ["r²SCAN single point with independent-particle optics (8 atoms, 500 k-points, 119 bands, k·p interpolation between the k-points): 81 s on 4 vCPUs (AMD EPYC)."]}}